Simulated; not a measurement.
{"formula": "K2AgCaBr5", "space_group": "Cmc2_1", "property": "effective masses", "method": {"name": "r²SCAN+rVV10 without spin–orbit coupling or phonons, as the bare bands' conductivity masses, averaged over each edge's carriers at 300 K", "program": "The DFT code and BoltzTraP2 26.3.1", "known_error": "In our tests against HSE06 with spin–orbit coupling, r²SCAN's mean masses were 8% off for the electrons of 12 semiconductors and 13% off for the holes of nine, which were mostly too light."}, "notes": ["A carrier's mass is the harmonic mean over directions.", "The distance to the next band is the least at one k-point, among the states within 0.1 eV of the edge.", "Values are capped at 50 mₑ. A heavier mass is only rough, and the interpolation's noise can make it far too light.", "The remaining notes are on the crystal's structure and ground state.", "r²SCAN+rVV10 puts Cu's and Ag's filled d levels too high, so such a compound's gap is typically 1 to 2 eV too narrow, and can close."], "caution": "The crystal's structure or ground state is in some doubt; see the notes after the results.", "values": {"electron_mass_mₑ": 0.37, "electron_masses_by_direction_mₑ": {"along a": 0.32, "along c": 0.36, "along b": 0.47}, "electron_density_of_states_mass_mₑ": 0.37, "effective_density_of_conduction_states_at_300_K_per_cm3": 5.6e+18, "conduction_bottom_at": "Γ", "distance_to_the_next_conduction_band_eV": 0.64, "hole_mass_mₑ": 2.2, "hole_masses_by_direction_mₑ": {"along a": 1.4, "along c": 1.5, "along b": "over 50"}, "hole_density_of_states_mass_mₑ": 3.0, "effective_density_of_valence_states_at_300_K_per_cm3": 1.3e+20, "valence_top_at": "Γ", "distance_to_the_next_valence_band_eV": 0.07}, "structure": {"cell": {"a": 4.329, "b": 18.586, "c": 13.65}, "sites": [["K", "4a", 0, 0.1088, 0], ["K", "4a", 0, 0.1293, 0.375], ["Ag", "4a", 0, 0.4762, 0.2333], ["Ca", "4a", 0, 0.2068, 0.6727], ["Br", "4a", 0, 0.055, 0.6303], ["Br", "4a", 0, 0.2851, 0.0289], ["Br", "4a", 0, 0.3059, 0.3154], ["Br", "4a", 0, 0.3609, 0.6844], ["Br", "4a", 0, 0.4953, 0.9184]], "relaxed_in": "r²SCAN+rVV10", "starting_structure": "a calculated one from the Alexandria database"}, "ground_state": {"method": "r²SCAN+rVV10", "program": "dft", "energy_above_hull_meV_per_atom": 7, "magnetic_order": "none"}, "notes_on_the_results": {"notes": ["Holes, whose edge lies at Γ: 1.40 mₑ along a, 1.53 along c and 260 along b, with a harmonic mean of 2.18. Their density-of-states mass, with all bands and valleys, is 3.03 mₑ. At the edge's own wavevector, the next band lies 0.26 eV lower. Among the states within 0.1 eV of the edge, that vertical distance falls to about 0.07 eV.", "The remaining notes are on the crystal's structure and ground state.", "The crystal's relaxation moved far from the starting structure."]}, "run_times": {"this_property": ["r²SCAN+rVV10 single point with band energies, 6 runs (18 atoms, 20 k-points): from 12 s (bands at 28 k-points) to 2.3 min (bands at 320 k-points) on 16 vCPUs (Intel Xeon), summing to 5.7 min.", "BoltzTraP2, band interpolation and Boltzmann transport (18 atoms, 6 bands, 546 irreducible k-points): 8 s on 4 vCPUs (AMD EPYC).", "Together these used 91 vCPU-minutes."]}}